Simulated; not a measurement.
{"formula": "SrMg10Ag2", "space_group": "Fmmm", "property": "optical response and colour of a metal", "method": {"name": "r²SCAN", "program": "dft", "known_error": "In our tests on 21 metals, its reflectance near 633 nm missed the measured one by 4 percentage points in the median, but by 19 to 28 in copper, TiN and AuAl₂, and in an earlier test by 38 in VN."}, "notes": ["The spectrum is that of independent particles, without local fields or spin–orbit coupling. The free electrons' damping isn't calculated, but taken as 0.1 eV. The transitions between bands are smeared by 0.1 eV, and their lifetimes, which would smooth peaks and dips, are left out.", "A reflectance is a flat surface's at normal incidence, and the colour is that of its mirror reflection in daylight. They and ε are means over polarisations. The film is free-standing and has that mean ε, and the sunlight is AM1.5G. The sphere is far smaller than the wavelength, and a value for a range is a mean over photon energy.", "The lowest plasmon is taken as the first energy at which ε₁ rises through zero with an ε₂ under 2, or under 5 if that zero is sharp. The strongest peak of energy loss can lie far higher. Over 8 eV ε₁ often grazes zero, so the plasmon can be many eV wide, and another zero could have counted. Its energy hasn't been tested against measurement."], "structure": {"cell": {"a": 5.764, "b": 14.523, "c": 14.405}, "sites": [["Sr", "4a", 0, 0, 0], ["Mg", "8d", 0.25, 0, 0.25], ["Mg", "16m", 0, 0.1144, 0.3947], ["Mg", "16m", 0, 0.181, 0.1697], ["Ag", "8e", 0.25, 0.25, 0]], "relaxed_in": "r²SCAN", "starting_structure": "a calculated one from the Alexandria database"}, "values": {"unscreened_plasma_energy_of_free_electrons_eV": 5.17, "least_unscreened_plasma_energy_over_polarisations_eV": 4.93, "polarisation_of_plasmon_and_onset": "along a", "lowest_plasmon_eV": 10.02, "interband_onset_eV": null, "reflectance_percent": {"450 nm": 79, "550 nm": 79, "633 nm": 79, "650 nm": 79}, "permittivity_at_633_nm": {"ε1": -20, "ε2": 14}, "interband_ε2": {"0.5 eV": 142, "0.75 eV": 61, "1 eV": 35, "1.25 eV": 27, "1.5 eV": 22, "2 eV": 13, "3 eV": 4.9, "5 eV": 1.4}, "plasmonic_quality_−ε1/ε2_at_633_nm": 1.4, "colour_CIELAB": {"L*": 91, "a*": 0, "b*": 0, "C*": 0}, "sunlight_absorbed_by_an_opaque_piece_percent": 19, "daylight_through_a_10_nm_film_percent": 27, "width_of_hyperbolic_range_eV": 0.0, "absorption_of_a_small_sphere_in_water_um2_per_um3": {"400 to 700 nm": 13, "700 to 1350 nm": 2.6}, "mean_interband_ε2_from_800_to_2500_nm": 48}, "ground_state": {"method": "r²SCAN", "program": "dft", "energy_above_hull_meV_per_atom": 23, "magnetic_order": "none"}, "notes_on_the_results": {"notes": ["The free electrons' plasma energy is 5.17 eV (5.5 along a, 5.0 along b and 4.9 along c). The plasmon is given for light polarised along a, where the crystal conducts best. With the transitions between bands, the lowest plasmon lies at 10.02 eV, where that polarisation's ε₁ rises through zero and ε₂, with the free electrons' part, is 0.34.", "For light polarised along a, the ε₂ of the transitions between bands is already over 1 at 0.3 eV, the lowest energy that is looked at, so no onset is given. A clear window, in which it stays under 1 just above the plasmon, is looked for only where the plasmon lies under 5 eV.", "At 633 nm, depending on the polarisation, it reflects 80% along a, 80% along b and 77% along c, a contrast of 3 points.", "Between 0.5 and 5 eV, a small sphere of it in water absorbs with its most prominent peak at 4.91 eV, where its cross-section for each volume is 335 μm² per μm³ and ε is −3.3 + 1.4i for the polarisation that absorbs most. The sphere's plasmon needs ε₁ near −3.5 and a small ε₂."]}, "run_times": {"this_property": ["r²SCAN single point with independent-particle optics (13 atoms, 180 k-points, 90-point k-mesh for the optics, 168 bands, k·p interpolation between the k-points): 2.2 min on 4 vCPUs (AMD EPYC)."]}}